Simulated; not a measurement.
{"formula": "VFeGa", "space_group": "I4mm", "property": "magnetic ground state among collinear orders", "method": {"name": "r²SCAN", "program": "dft", "known_error": "On metals of V to Ni other than oxides and halides in our tests, it told rightly whether a magnet has a net moment or is an antiferromagnet in 82 of 96, made strong magnets' net moments 14% too large on average, and gave moments to 13 of 22 that have no magnetic order. Its competing phases and elements may have used any of our builds. Put on one zero, their energies agreed within 0.13 meV per atom in nine of ten, but about one magnetic run in fifty ended in another state."}, "notes": ["The moments are spins alone, and a site's is that within a sphere whose radius is about 0.4 of its atom's shortest bond.", "Moments that are too large can reverse the polarisation's sign, as they do in iron.", "r²SCAN puts the magnetic metals Cr, Fe and Co too low in energy beside many of their compounds, so one that has been made can seem unstable, most of all where that element is among its competing phases.", "In our tests r²SCAN made most magnetic metals' net moments too large, a few by over half. A weak moment can be several times too large, and even a large one may not be real."], "caution": "Some of these results are doubtful; see the notes after them.", "values": {"magnetic_order": "ferrimagnetic", "kind_of_order_is_decided_in_this_method": false, "net_moment_μB_per_formula_unit": 0.66, "magnetisation_T": 0.2, "site_moments_μB": {"V": -1.11, "Fe": 2.08}, "spin_polarisation_at_fermi_level_percent": -5, "list_of_orders": [{"order": "the ground state's order (spins opposed in all of the Fe–V pairs at 2.47 Å, none of the V–V pairs at 2.99 Å and all of the Fe–V pairs at 3.06 Å)", "energy_meV_per_magnetic_atom": 0}, {"order": "spins opposed in all of the Fe–V pairs at 2.47 Å, none of the V–V pairs at 2.99 Å and none of the Fe–V pairs at 3.06 Å", "energy_meV_per_magnetic_atom": 9.2}, {"order": "spins opposed in half of the Fe–V pairs at 2.47 Å, half of the V–V pairs at 2.99 Å and all of the Fe–V pairs at 3.06 Å (0.3 μB on V)", "energy_meV_per_magnetic_atom": 16.1}]}, "structure": {"cell": {"a": 2.999, "c": 8.629}, "sites": [["V", "2a", 0, 0, 0], ["Fe", "2a", 0, 0, 0.3531], ["Ga", "2a", 0, 0, 0.6828]], "relaxed_in": "r²SCAN", "starting_structure": "a calculated one from the Alexandria database"}, "ground_state": {"method": "r²SCAN", "program": "dft", "energy_above_hull_meV_per_atom": 101}, "notes_on_the_results": {"notes": ["By their coarse meshes of k-points, the list's energies can be several meV off.", "The polarisation is averaged over about 0.1 eV, and is negative since it favours the minority spin.", "The magnetic order is undecided, since the lowest states are too close to rank with confidence. One of them has opposed spins and no net moment, and the values are for another. Spins are opposed in all of the Fe–V pairs at 2.47 Å and in none of the Fe–Fe pairs at 3.00 Å.", "This is the lowest state found from 15 collinear starts. The list's distances and energies, per V or Fe atom, are from rougher runs with fewer k-points, on the structure relaxed from parallel spins. Some spins of a parallel start turned over by themselves, so there is no relaxed parallel state to compare with. The list leaves out further states, from +32 up."]}}